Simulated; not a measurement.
{"formula": "LaCoC2", "space_group": "Cc", "property": "a calculation that gave no result", "of": {"calculation": "the Boltzmann equation for a metal", "settings": {"spin-orbit": false, "functional": "r2SCAN"}}, "method": {"name": "An attempt at harmonic phonons and their coupling to the electrons by linear response in r²SCAN, without spin–orbit coupling, and then at the Boltzmann equation", "program": "dft"}, "caution": "The crystal's structure or ground state is in some doubt; see the notes after the results.", "structure": {"cell": {"a": 5.464, "b": 5.465, "c": 7.403, "beta": 102.31}, "sites": [["La", "4a", 0, 0.075, 0], ["Co", "4a", 0.0582, 0.4271, 0.6934], ["C", "4a", 0.332, 0.1773, 0.7717], ["C", "4a", 0.4836, 0.0765, 0.9238]], "relaxed_in": "r²SCAN", "starting_structure": "a calculated one from the Materials Project"}, "ground_state": {"method": "r²SCAN", "program": "dft", "energy_above_hull_meV_per_atom": 0, "magnetic_order": "none"}, "notes_on_the_results": {"notes": ["No value is given. The calculation couldn't be completed. There were 2 runs, in which the phonons' mesh, the k-points and the Fermi surface's mesh stood for supercells of the following widths. At 12, 35 and 95 Å, the run couldn't be completed. At 15, 30 and 118 Å, the same happened.", "The remaining notes are on the crystal's structure and ground state.", "The ground state's bands, in r²SCAN, touch or overlap only slightly, and that functional can close a real gap."]}, "run_times": {"this_calculation": ["r²SCAN single point (8 atoms, 96 k-points): 9 s on 4 vCPUs (AMD EPYC).", "r²SCAN single point (8 atoms, 845 k-points): 11 s on 16 vCPUs (AMD EPYC).", "r²SCAN relaxation, 2 runs (8 atoms): 5 s (192 k-points, 3 steps) and 13 s (392 k-points, 2 steps) on 16 vCPUs (AMD EPYC).", "r²SCAN DFPT electron–phonon coupling with its ground state, Boltzmann resistivity and Eliashberg equations, stopped by an error (8 atoms, 432 k-points, 16-point q-mesh): 2.6 h on 60 vCPUs (Intel Xeon).", "r²SCAN DFPT electron–phonon coupling with its ground state, Boltzmann resistivity and Eliashberg equations, unfinished (8 atoms, 240 k-points, 30-point q-mesh): 20 h on 60 vCPUs (Intel Xeon).", "Together these used 1354 vCPU-hours."]}}